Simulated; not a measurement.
{"formula": "Pd8Cu2Ag", "space_group": "C2/m", "property": "electric field gradients and quadrupole couplings", "method": {"name": "r²SCAN", "program": "our DFT code", "known_error": "In our tests on 74 crystals, none a known magnet or with a U, 83 quadrupole couplings lay typically 10% from the measured ones, but small ones can be far off, and in four salts with nearly degenerate d orbitals Fe's Mössbauer splittings were mostly 1.6 to 3 times too large."}, "notes": ["The gradients are for atoms at rest. Vzz is the tensor's principal value of largest size. A coupling is the size of eQVzz/h, for the isotope's tabulated quadrupole moment Q (Stone, IAEA, INDC(NDS)-0833, 2021). A site's number counts its element's sites in the structure's order.", "The gradients are those of the magnetic state, whose order, uneven filling of the orbitals or slight distortion can give a site a gradient or an asymmetry that the structure's symmetry forbids. Where it makes a site's atoms differ, the largest is given. An NQR line leaves out the hyperfine field of that order, which would split it."], "caution": "Some of these results are doubtful; see the notes after them.", "structure": {"cell": {"a": 13.965, "b": 3.843, "c": 6.219, "beta": 106.42}, "sites": [["Pd", "4i", 0.097, 0, 0.4615], ["Pd", "4i", 0.184, 0, 0.9137], ["Pd", "4i", 0.3573, 0, 0.8001], ["Pd", "4i", 0.4508, 0, 0.2745], ["Cu", "4i", 0.2719, 0, 0.3638], ["Ag", "2a", 0, 0, 0]], "relaxed_in": "r²SCAN", "starting_structure": "a calculated one from the Alexandria database"}, "values": {"sites": {"Pd1": {"Vzz_1e21_V_per_m2": -2.33, "asymmetry": 0.81, "isotope": "105Pd", "quadrupole_coupling_size_MHz": 37.2, "highest_NQR_line_MHz": 10.1}, "Pd2": {"Vzz_1e21_V_per_m2": -3.39, "asymmetry": 0.55, "isotope": "105Pd", "quadrupole_coupling_size_MHz": 54.1, "highest_NQR_line_MHz": 15.4}, "Pd3": {"Vzz_1e21_V_per_m2": -2.46, "asymmetry": 0.08, "isotope": "105Pd", "quadrupole_coupling_size_MHz": 39.3, "highest_NQR_line_MHz": 11.8}, "Pd4": {"Vzz_1e21_V_per_m2": -2.52, "asymmetry": 0.32, "isotope": "105Pd", "quadrupole_coupling_size_MHz": 40.2, "highest_NQR_line_MHz": 11.8}, "Cu": {"Vzz_1e21_V_per_m2": -0.61, "asymmetry": 0.65, "Vzz_axis": "at 47° to its shortest bond (to Pd)", "isotope": "63Cu", "quadrupole_coupling_size_MHz": 3.22, "highest_NQR_line_MHz": 1.72}, "Ag": {"Vzz_1e21_V_per_m2": -0.9, "asymmetry": 0.39}}}, "ground_state": {"method": "r²SCAN", "program": "our DFT code", "energy_above_hull_meV_per_atom": 15, "magnetic_order": "ferromagnetic", "kind_of_order_is_decided_in_this_method": false}, "notes_on_the_results": {"notes": ["By Löwdin's projections, Cu's d orbitals hold 9.78 electrons, and dxy + dx²−y² − (dxz + dyz)/2 − dz² is 0.00, with z along the axis of Vzz. These counts move charge from anions to cations, so they compare only between sites with like neighbours, and to about 0.03 electron. A positive imbalance makes Vzz more positive, but uneven p orbitals, which aren't counted, often outweigh it.", "The gradient at Pd1, Pd2, Pd3 and Pd4 is what is left of large parts that cancel. In our repeats of gradients over 0.3 × 10²¹ V/m² that passed our other checks, our DFT code's and VASP's sizes differed by over a quarter at 3 of 36 sites of Pd and 12 of 55 of Pt.", "At Pd1, Pd2, Pd3, Pd4 and Ag, a coarser mesh of k-points may change the gradient by up to a quarter, or by 0.04 × 10²¹ V/m² where it is small.", "Where the asymmetry is near 1, Vzz's sign and axis say little.", "The remaining notes are on the crystal's structure and ground state.", "The magnetic order is undecided, since the lowest states are too close to rank with confidence. DFT often gives a metal weak moments that the real one lacks, so this one's may not be real."]}, "run_times": {"this_property": ["Our DFT code, r²SCAN single point with electric field gradients, 2 runs (11 atoms, spin-polarised): 1.8 min (600 k-points) and 3.0 min (1,250 k-points) on 16 vCPUs.", "Our DFT code, r²SCAN single point (11 atoms, 600 k-points, spin-polarised): 2.5 min on 16 vCPUs (Intel Xeon).", "Together these used 1.9 vCPU-hours."]}}